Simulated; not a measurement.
{"formula": "CaYInCl6", "space_group": "P-31c", "property": "spin–orbit splittings at the band edges", "method": {"name": "r²SCAN with spin–orbit coupling", "program": "dft", "known_error": "In our tests on 11 semiconductors with no atom heavier than tellurium, r²SCAN's split-off energies were typically 5% under the measured ones (in Carrier and Wei, arXiv:cond-mat/0403409), while its gaps are usually too narrow, and its spin splittings have had only one test against measurement (Sakano et al., arXiv:1205.3005)."}, "notes": ["The bands, and so the gap, were made self-consistent with spin–orbit coupling, with no atom moved.", "The crystal has an inversion, which with time reversal keeps every level twofold, so no band's spins are split.", "The remaining notes are on the crystal's structure and ground state.", "The gap of a halide in r²SCAN+rVV10 is typically 25 to 35% too narrow, by our tests."], "structure": {"cell": {"a": 7.043, "c": 12.914}, "sites": [["Ca", "2c", "1/3", "2/3", 0.25], ["Y", "2d", "2/3", "1/3", 0.25], ["In", "2b", 0, 0, 0], ["Cl", "12i", 0.0091, 0.3783, 0.6331]], "relaxed_in": "r²SCAN+rVV10", "starting_structure": "a calculated one from the Alexandria database"}, "values": {"r²SCAN_gap_without_the_coupling_eV": 3.76, "r²SCAN_gap_with_the_coupling_eV": 3.75, "valence_top_at": "Γ", "conduction_bottom_at": "M", "valence_spin_splitting_meV": 0, "valence_spin_splitting_coefficient_α_eV_Å": 0, "conduction_spin_splitting_meV": 0, "conduction_spin_splitting_coefficient_α_eV_Å": 0}, "ground_state": {"method": "r²SCAN+rVV10", "program": "dft", "energy_above_hull_meV_per_atom": 33, "magnetic_order": "none"}, "notes_on_the_results": {"notes": ["Without the coupling, neither edge is a threefold level that lies clear of the other bands, so no split-off energy is given."]}, "run_times": {"this_property": ["r²SCAN single point, 2 runs (18 atoms): 14 s (32 k-points) and 18 s (75 k-points) on 4 vCPUs (Intel Xeon).", "r²SCAN single point with band energies (18 atoms, 32 k-points, bands at 25 k-points): 12 s on 16 vCPUs (Intel Xeon).", "r²SCAN single point with band energies (18 atoms, 32 k-points, bands at 9 k-points): 19 s on 4 vCPUs (Intel Xeon).", "r²SCAN+SOC single point with band energies (18 atoms, 32 k-points, with a search for the band edges over many further k-points): 20 s on 16 vCPUs (Intel Xeon).", "Together these used 12 vCPU-minutes."]}}